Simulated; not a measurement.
{"formula": "Pu2BrF4", "space_group": "R-3m", "property": "magnetic ordering temperature, exchange couplings and magnons", "method": {"name": "r²SCAN linear response, with a classical Monte Carlo", "program": "The DFT code and UppASD 6.0.2", "known_error": "Our tests had too few crystals with such spins to give its error, but a weak ferromagnet's temperature can be over ten times too high."}, "notes": ["These values belong to the calculated collinear order, which may well not be the real one, and another order would have others.", "The spins are turned slightly, with all the electrons free to relax, and the energy is mapped on E = −Σ J e·e over pairs of unit vectors, so a positive J favours parallel spins.", "The response is on a k-mesh of 800 points, with 82 empty bands and a smearing of 0.1 eV.", "The response leaves out the U with which the crystal was relaxed.", "The Curie–Weiss temperature is much rougher than an ordering temperature, and can have the wrong sign where couplings compete.", "The remaining notes are on the crystal's structure and ground state.", "The ground state's moments on plutonium are the spins alone, without the orbital moments that spin–orbit coupling brings. The real moments on plutonium, and their order, may be quite different, and in many such metals they vanish.", "r²SCAN+U can choose the wrong magnetic order, or give one to a crystal that really has none."], "caution": "Some of these results are doubtful; see the notes after them.", "structure": {"cell": {"a": 4.178, "c": 24.152}, "sites": [["Pu", "6c", 0, 0, 0.2371], ["Br", "3a", 0, 0, 0], ["F", "6c", 0, 0, 0.1372], ["F", "6c", 0, 0, 0.4254]], "relaxed_in": "r²SCAN+U (U = 1 eV on Pu)", "starting_structure": "a calculated one from the Alexandria database"}, "values": {"curie_temperature_K": null}, "ground_state": {"method": "r²SCAN+U", "program": "dft", "energy_above_hull_meV_per_atom": 0, "magnetic_order": "ferromagnetic", "kind_of_order_is_decided_in_this_method": false}, "notes_on_the_results": {"notes": ["Because of the f moments of Pu, none of the figures below is given as a value.", "An oxide or a halide without a gap is often a false metal, whose couplings can be far from the real crystal's.", "In this calculation it is a metal. Its spins are Pu 5.50 μB, with what they induce around them. Spin–orbit coupling is left out, and the functional describes the f moments of Pu badly, so what follows may be far from the truth.", "The chief couplings in meV, each with the first atom's number of such neighbours: Pu–Pu +7.12 (1 at 4.18 Å), +0.06 (8 at 4.18 Å), −0.14 (3 at 5.24 Å), +1.89 (1 at 6.70 Å), +0.50 (2 at 6.70 Å).", "All of one atom's couplings add up to: Pu +10.4 meV. The model fades them out between 7 and 14 Å, and each sum is of the faded ones, though the chief couplings are given whole. Pairs that the crystal's symmetry relates have different couplings in this order, which no Heisenberg model on a rigid lattice would give. One cause may be that the order strains the cell, so that the pairs' lengths differ from those listed by up to 0.09 Å. The couplings are therefore averaged for all but the magnons, and then add up to: Pu +10.4 meV.", "In the model this order is stable against every small turn, so no spiral, canting or other order lies lower.", "In a classical Monte Carlo (UppASD) it orders at 30 K, against 40 K in mean field. The Curie–Weiss temperature is +40 K.", "Magnons, by UppASD's linear spin-wave theory without anisotropy: their band is 7.8 meV wide, and the stiffness D of ħω = Dq² is 9.3 meV Å², the geometric mean of three principal values that run from 4.3 to 23. That is an exchange stiffness A of 0.34 pJ/m. The higher magnons would be broadened by the electrons' spin flips.", "The remaining notes are on the crystal's structure and ground state.", "The lowest calculated mixture of competing phases rests on the fitted energy of Pu, with which that metal's compounds can be off by 1 eV for each of its atoms. Alloys and other metal-rich compounds of Pu are left out in r²SCAN+U, and one of them might lower the mixture.", "The magnetic order is undecided, since the lowest states are too close to rank with confidence.", "In its magnetic order, a distortion strains the crystal by up to 0.9% and shifts atoms by up to 0.05 Å, which is averaged out in the structure that is given.", "The crystal comes out as a metal with its U, which suits insulators: a U favours moments, and an order of charges or orbitals that would open a gap can be missed."]}, "run_times": {"this_property": ["r²SCAN single point (7 atoms, 144 k-points, spin-polarised, light settings): 38 s on 4 vCPUs (Intel Xeon).", "r²SCAN single point with exchange couplings (7 atoms, 800 k-points, spin-polarised): 55 min on 16 vCPUs (Intel Xeon).", "UppASD, classical Heisenberg Monte Carlo temperature scan with the model's ground state and spin waves (2 spins and 188 couplings per cell, supercells of some thousands of spins): 14 s on 16 vCPUs (Intel Xeon).", "Together these used 15 vCPU-hours."]}}